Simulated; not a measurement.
{"formula": "SrCeN2", "space_group": "R-3m", "property": "Bader charges", "method": {"name": "r²SCAN, with Bader's analysis of the density", "program": "our DFT code", "known_error": "In our tests on over 100 crystals, our DFT code's and VASP's mean charges of an element differed by 0.01 e in the median, and by about 0.3 e at most, in perchlorates, where our DFT code's match a calculation with all the electrons."}, "notes": ["A Bader charge is not an oxidation state: in a salt it's usually smaller, and in an alloy it also counts how the atoms share the space.", "Our own script averages the atoms' charges, and gives any maximum of the density on a bond between two like atoms of a non-metal or metalloid to those atoms.", "The remaining notes are on the crystal's structure and ground state.", "The gap in r²SCAN is typically 20 to 30% too narrow, by our tests."], "values": {"mean_charges_e": {"Sr": 1.43, "Ce": 1.99, "N": -1.71}, "mean_basin_volumes_Å3": {"Sr": 17.6, "Ce": 17.1, "N": 16.9}}, "structure": {"cell": {"a": 3.638, "c": 17.948}, "sites": [["Sr", "3a", 0, 0, 0], ["Ce", "3b", 0, 0, 0.5], ["N", "6c", 0, 0, 0.2357]], "relaxed_in": "r²SCAN", "starting_structure": "a measured one from the Crystallography Open Database"}, "ground_state": {"method": "r²SCAN", "program": "our DFT code", "energy_above_hull_meV_per_atom": 0, "magnetic_order": "none"}, "run_times": {"this_property": ["Our DFT code, r²SCAN single point with Bader charges (4 atoms, 500 k-points): 10 s on 4 vCPUs (AMD EPYC)."]}}